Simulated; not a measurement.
{"formula": "Bi2Te3", "space_group": "R-3m", "property": "a dopant's or impurity's charge states, levels and formation energy", "of": {"defect": "Sb on Bi's site"}, "series": ["Guests on Bi's site in Bi2Te3 (R-3m)", "Sb on Bi's site in different crystals"], "results": {"r²SCAN+rVV10": {"method": {"name": "r²SCAN+rVV10 supercell at one k-point, searched from several starting structures in PBEsol, corrected for its size, and set against HSE06's band edges, with the energies of the states that are stable or nearly so from a larger supercell of 95 atoms at four k-points", "program": "VASP 6.6.1 for the supercells and the alignment of the band edges, and our DFT code for the host's permittivities, gap in HSE06 and competing phases, with our own scripts for the search, the relaxations and the size correction", "known_error": "As it's run here, against 16 measured levels of s and p elements on a site (12 in Si or Ge), this method was 0.09 eV off on average, or 7% of the gap (34% at worst), where guessing mid-gap is 31% off. That passed our mark. It gave no value for 2 more. For impurities of all sorts it missed our pass mark in Ge, since it lacked over a fifth of the levels and it often mistook the change from one guest to another: 29 levels were 24% of the gap off on average, and mostly too high. The tests of the method as it's run here weren't blind: the calculation, and our rules for which values count, were refined after results on those cases had been seen, though nothing was fitted to them. Formation energies were checked only for 8 interstitial 3d metals in Si, and were 0.43 eV (16%) from measured ones on average, and mostly too low.", "formation_energies": "They are VASP's, all shifted by under 0.01 eV, which is our DFT code's difference from it on single points at a charge of 0, each with its own elements. That is because VASP's PAW files here are lighter."}, "values": {"host_band_gap_in_HSE06_eV": 0.84, "stable_charges": [0], "transition_levels": [], "formation_energy_with_fermi_level_at_valence_band_top_eV": {"0": 0.01}, "formation_energy_with_fermi_level_in_mid_gap_eV": 0.01, "growth_for_these_energies": {"favours_the_defect": "most", "chemical_potentials_from_elements_at_0_K_eV": {"Sb": 0.0, "Bi": -0.34}, "in_equilibrium_with": ["solid Sb₂Te₃ from the Materials Project"]}}, "bader_charges": {"method": "Bader's partition of r²SCAN+rVV10's density in our DFT code, on VASP's structures and spins, in units of e. They are usually much smaller than formal charges.", "by_the_cell's_charge": {"0": {"guest": 0.59, "atom_that_it_replaces": 0.74, "nearest_neighbours": [{"element": "Te", "count": 6, "mean_charge": -0.51, "in_the_perfect_crystal": -0.54}]}}}, "second_code": {"method": "Our DFT code repeated the stable states in r²SCAN+rVV10 as single points on VASP's structures and spins, with its own PAW files and its own energies of the elements. It then searched each for a lower electronic state, with the spin free and the atoms held. The structures, the band edges, any change in a larger supercell and any hydrogen-like estimate are taken from the first calculation, so those aren't checked.", "formation_energy_from_the_elements_in_mid_gap": {"VASP_eV": 0.35, "dft_eV": 0.35, "difference_as_percent": 0.9}, "search_by_charge": {"0": "It found no state more than 0.05 eV lower."}}}, "HSE06": {"method": {"name": "HSE06 supercell at one k-point, with the atoms relaxed from where r²SCAN+rVV10 left them after a search in PBEsol, and corrected for its size, with r²SCAN+rVV10's changes of energy in a larger supercell of 95 atoms at four k-points", "program": "Our DFT code, after the semilocal runs in VASP 6.6.1, with our own scripts for the search, the relaxations and the size correction", "known_error": "As it's run here, against 18 measured levels of s and p elements on a site (13 in Si or Ge), this method was 0.08 eV off on average, or 9% of the gap (36% at worst), and mostly too high, where guessing mid-gap is 32% off. That passed our mark. For impurities of all sorts it missed our pass mark in Ge, since it lacked over a fifth of the levels and it often mistook the change from one guest to another: 30 levels were 24% of the gap off on average, and mostly too high. The tests of the method as it's run here weren't blind: the calculation, and our rules for which values count, were refined after results on those cases had been seen, though nothing was fitted to them."}, "values": {"host_band_gap_eV": 0.86, "stable_charges": [0], "transition_levels": []}}, "DD-RSH-CAM": {"method": {"name": "DD-RSH-CAM supercell at one k-point, with the atoms relaxed from where r²SCAN+rVV10 left them after a search in PBEsol, and corrected for its size, with r²SCAN+rVV10's changes of energy in a larger supercell of 95 atoms at four k-points", "program": "Our DFT code, after the semilocal runs in VASP 6.6.1, with our own scripts for the search, the relaxations and the size correction", "known_error": "As it's run here, against 16 measured levels of s and p elements on a site (13 in Si or Ge), this method was 0.10 eV off on average, or 10% of the gap (42% at worst), and mostly too high, where guessing mid-gap is 31% off. That passed our mark. It gave no value for 2 more. For impurities of all sorts it missed our pass mark in Ge, since it lacked over a fifth of the levels and it often mistook the change from one guest to another: 30 levels were 23% of the gap off on average, and mostly too high. The tests of the method as it's run here weren't blind: the calculation, and our rules for which values count, were refined after results on those cases had been seen, though nothing was fitted to them."}, "values": {"host_band_gap_eV": 0.7, "stable_charges": [0], "transition_levels": []}}}, "formation_energy_from_the_elements_in_mid_gap": {"about": "The guest comes from its element at 0 K, and any atom that it replaces returns to its own, so no compound limits their chemical potentials. The Fermi level is in the middle of HSE06's gap, and each method has its own lowest charge there. The elements have r²SCAN's structures and magnetic orders in each method, but for weak moments and moves worth under 0.05 eV, and any change that r²SCAN found in a larger supercell is added in each. Unless it's noted otherwise, the r²SCAN and rev-vdW-DF2 values are VASP's, shifted by our DFT code's difference from it on single points in r²SCAN. The HSE06 value comes from the same code and supercells as its levels, with no dispersion forces. The rev-vdW-DF2 value comes from single points in VASP on r²SCAN's structures and spins, at each charge within 0.5 eV of the lowest in r²SCAN. HSE06's and rev-vdW-DF2's formation energies haven't been checked against measurements.", "r²SCAN+rVV10": {"program": "VASP, shifted towards our DFT code", "charge": 0, "energy_eV": 0.35}, "HSE06": {"program": "our DFT code", "charge": 0, "energy_eV": 0.33, "by_charge_with_fermi_level_at_valence_band_top_eV": {"0": 0.33}}, "rev-vdW-DF2": {"program": "VASP, shifted towards our DFT code", "charge": 0, "energy_eV": 0.28}, "agreement": {"on_the_sign": "they agree", "spread_eV": 0.07, "spread_as_percent_of_the_mean_size": 22}}, "explaining_quantities": {"about": "These are for the first supercell, and the charges that came out stable, except those whose energy is only an estimate. Each functional relaxes from the last one's structure, and stops once it's predicted to gain under 8 meV more (16 in r²SCAN, after its first step), so distances may be a few hundredths of an Å off its own minimum, or still the last one's. One k-point can split bonds that should be equal, by as much as 6% for a soft centre in a narrow gap, and so a splitting of that size doesn't show a real distortion. A guest's move off its site may be false too. Orbitals are Kohn–Sham ones at the supercell's one k-point, which misses the band edges, and count from that functional's own valence-band top with no correction for the cell's charge, so they aren't transition levels. The nearest atoms needn't all be bonded.", "host_band_edges_on_r²SCAN+rVV10's_structure_with_the_mean_potentials_aligned": {"r²SCAN+rVV10": {"valence_band_top_eV": 0.0, "conduction_band_bottom_eV": 0.66}, "HSE06": {"valence_band_top_eV": -0.18, "conduction_band_bottom_eV": 0.66}}, "host_static_permittivity_in_r²SCAN_principal_values": [23.5, 102.9, 102.9], "r²SCAN+rVV10": {"moments_and_shares": "within VASP's atomic spheres", "nearest_atoms_of_the_replaced_atom_Å": {"Te": [3.05, 3.08, 3.11, 3.25, 3.27, 3.28]}, "by_charge": {"0": {"no_atom_moved_in_this_functional": true, "nearest_atoms_Å": {"Te": [2.97, 3.0, 3.03, 3.24, 3.25, 3.25]}, "guest_off_its_site_Å": 0.01, "largest_move_of_a_host_atom_Å": 0.08, "the_cell's_moment_μB": 0, "highest_filled_orbital": {"eV": -0.29, "percent_on_the_guest": 2}, "lowest_empty_orbital": {"eV": 1.15, "percent_on_the_guest": 3}}}}, "HSE06": {"moments_and_shares": "Hirshfeld's and Voronoi's, in our DFT code", "nearest_atoms_of_the_replaced_atom_Å": {"Te": [3.05, 3.07, 3.09, 3.25, 3.27, 3.27]}, "by_charge": {"0": {"no_atom_moved_in_this_functional": true, "nearest_atoms_Å": {"Te": [2.96, 2.98, 3.02, 3.23, 3.25, 3.25]}, "guest_off_its_site_Å": 0.01, "largest_move_of_a_host_atom_Å": 0.08, "the_cell's_moment_μB": 0, "highest_filled_orbital": {"eV": -0.28, "percent_on_the_guest": 2}, "lowest_empty_orbital": {"eV": 1.43, "percent_on_the_guest": 3}}}}, "DD-RSH-CAM": {"moments_and_shares": "Hirshfeld's and Voronoi's, in our DFT code", "nearest_atoms_of_the_replaced_atom_Å": {"Te": [3.05, 3.08, 3.11, 3.25, 3.27, 3.28]}, "by_charge": {"0": {"no_atom_moved_in_this_functional": true, "nearest_atoms_Å": {"Te": [2.97, 3.0, 3.03, 3.24, 3.25, 3.25]}, "guest_off_its_site_Å": 0.01, "largest_move_of_a_host_atom_Å": 0.08, "the_cell's_moment_μB": 0, "highest_filled_orbital": {"eV": -0.31, "percent_on_the_guest": 2}, "lowest_empty_orbital": {"eV": 1.25, "percent_on_the_guest": 3}}}}}, "structure": {"host": {"relaxed_in": "r²SCAN+rVV10", "relaxed_by": "our DFT code", "cell": {"a": 4.395, "c": 31.38}, "sites": [["Bi", "6c", 0, 0, 0.3984], ["Te", "3a", 0, 0, 0], ["Te", "6c", 0, 0, 0.2137]], "starting_structure": "a measured one from the Crystallography Open Database"}, "defect_in_r²SCAN+rVV10": {"supercell_vectors_Å": [[-10.987, 3.806, 0.0], [-2.197, 6.344, -10.46], [-2.197, -8.881, -10.46]], "the_16_nearest_atoms_from_the_guest_by_charge_Å": {"0": [["Te", -0.02, 2.43, 1.7], ["Te", 2.12, -1.26, 1.71], ["Te", -2.16, -1.27, 1.71], ["Te", 0.01, -2.5, -2.06], ["Te", -2.18, 1.27, -2.06], ["Te", 2.18, 1.28, -2.05], ["Bi", 4.38, 0.01, -0.01], ["Bi", -2.21, 3.79, -0.01], ["Bi", -2.18, -3.8, -0.01], ["Bi", 2.2, 3.79, -0.01], ["Bi", -4.39, 0.0, -0.01], ["Bi", 2.19, -3.81, -0.01], ["Bi", -2.18, -1.23, -4.13], ["Bi", 2.21, -1.22, -4.12], ["Bi", 0.01, 2.58, -4.12], ["Te", 0.03, -2.47, 4.6]]}}}, "notes": {"on all the methods": ["Charges from +2 to −2 were calculated, in a supercell of 50 atoms whose images lie 11.6 Å apart. There, at one mean-value k-point, away from Γ, VASP relaxed 39 defect structures with PBEsol, and then, with r²SCAN+rVV10, the best at each charge that the defect held. A relaxation stops, often at its first step in the second functional, once it is predicted to gain under 4 meV more in the first or 8 meV in the second (16 after its first step), and that gain is counted. One that runs out of steps may have up to 50 meV left. The size correction (after Kumagai and Oba) uses a static permittivity of 23 to 103 by axis. Of the structures in PBEsol, 4 began from random distortions, at a charge of 0. Where PBEsol left other forms near the best there, the lowest few were relaxed in r²SCAN+rVV10 too. That stage found no clearly lower state that is counted.", "An electron that might trap itself beside it wasn't sought.", "Only the nearest neighbours are listed, so longer bonds may be left out.", "Every value leaves out spin–orbit coupling, which in r²SCAN+rVV10 narrows the host's gap by 0.60 eV (88%).", "The host was relaxed with its symmetry kept. On a coarser k-mesh that both codes took, VASP's gap with the supercell's PAW files differs from our DFT code's in HSE06 by −0.060 eV (−7.1%), and in DD-RSH-CAM by −0.023 eV (−3.4%). The conduction-band bottom is set by our DFT code's gap, so depths below it from VASP's cells would change by as much against VASP's own.", "DD-RSH-CAM's share of exact exchange comes from the electronic permittivity in r²SCAN, and wasn't made self-consistent. Fitted to the screening in the random-phase approximation on r²SCAN's bands, its inverse range is 1.16 Å⁻¹.", "Spin–orbit coupling closes the host's gap in r²SCAN, or nearly does, and may invert its bands, so that gap's change may understate how far the edges move.", "The search can still miss a lower structure. In 91 settled defects of a random sample, twelve further random starting structures at each charge that they held lowered the least energy at some Fermi level by over 0.1 eV in 11, in r²SCAN's first supercell. The median of those falls was 0.4 eV (17% of the gap), and the largest 1.9 eV. Counting unstable charges too, 27 of 424 states fell by over 0.1 eV. This record's values include no such further random structures.", "To scale any error here, 0.1 eV is 12% of this crystal's gap in HSE06. The tests and other runs of ours that the methods' notes cite mostly used earlier builds of the programs."], "on r²SCAN+rVV10": ["Aligned by the mean electrostatic potential, HSE06's valence-band top lies 0.18 eV below r²SCAN+rVV10's, and its conduction-band bottom level with r²SCAN+rVV10's, whose gap is 0.66 eV with the supercell's settings. Unless it is said below, a deep level stays put while those edges move, so its depth changes by that edge's shift.", "With r²SCAN+rVV10, VASP also relaxed the states that are stable or nearly so in a larger supercell, of 95 atoms whose images lie 15.2 Å apart, and corrected them likewise. That changed their energies by −0.01 eV at 0. In that cell they and the perfect crystal were last relaxed with four k-points in place of one, which by itself changed their energies by up to 0.01 eV. The results include those changes, while the structures are the first cell's. Any other charge takes the change of the nearest one that was repeated. Counting from the valence-band top, the first cell alone gave no level in the gap.", "The defect is neutral at every Fermi level, with no level in the gap. No positive state was found to be stable in the gap (though the crossing (+2/0) lies only 0.45 eV inside the valence band). No negative state was found to be stable in the gap (though the crossing (0/−2) lies only 0.49 eV inside the conduction band).", "At a charge of 0, it has 6 Te at 2.97 to 3.25 Å, where Bi had 6 Te at 3.06 to 3.26 Å.", "These numbers aren't settled, and are only for information. With the Fermi level at the valence-band top, the formation energy came out at 0.92 eV at a charge of +2.", "At a charge of −2, where it isn't stable, the last carriers may be the band's own, which only so small a cell holds near the defect.", "The chemical potentials rest on energies at 0 K in r²SCAN+rVV10, by our DFT code, of the elements, the host and any competing phases, each relaxed within its symmetry and searched for lower magnetic states in small cells. Those phases were picked from lists of known and predicted crystals by earlier calculations and learned potentials' estimates, so one may have been missed. Unmeasured cells that seem to be only the host with a little of the guest weren't counted.", "The formation energy depends only on the difference between the two chemical potentials, and other pairs may give the same."], "on HSE06": ["Our DFT code then relaxed the perfect cell and three of the defect's structures in HSE06, on the same lattice but without dispersion forces. The perfect cell's atoms moved by up to 0.03 Å, which gained 0.03 eV, and the defect's structures were given the same moves beforehand. The valence-band top and the gap of 0.86 eV are HSE06's by our DFT code for the crystal's own cell, whose atoms were relaxed likewise, but on a k-mesh and with its symmetry kept. That widened the gap by 0.02 eV.", "At each structure's end our DFT code searched for a lower electronic state, with the net spin free. The atoms were held in that search, so it can miss a state that is lower only once they have moved. For the states that count it found none more than 0.03 eV lower.", "With r²SCAN+rVV10, VASP also relaxed the states that are stable or nearly so in a larger supercell, of 95 atoms whose images lie 15.2 Å apart, and corrected them likewise. That changed their energies by −0.01 eV at 0. In that cell they and the perfect crystal were last relaxed with four k-points in place of one, which by itself changed their energies by up to 0.01 eV. HSE06 wasn't run in that cell, and its energies at those charges are given the same changes. Any other charge takes the change of the nearest one that was repeated.", "The defect is neutral at every Fermi level, with no level found in the gap. No positive state was found to be stable in the gap (though the crossing (+2/0) lies only 0.35 eV inside the valence band). No negative state was found to be stable in the gap.", "Counting from the valence-band top, the study from r²SCAN+rVV10's energies, in HSE06's gap of 0.84 eV on r²SCAN's structure, has no level in the gap.", "At a charge of 0, it has 6 Te at 2.96 to 3.25 Å, where Bi had 6 Te at 3.05 to 3.25 Å.", "At a charge of +2 it can rearrange, but the best such structure that was found misses being stable by 0.70 eV where it comes nearest: it has 6 Te at 2.95 to 3.25 Å, where Bi had 6 Te at 3.05 to 3.25 Å, and lies 0.4 Å off the site, and 2 Te atoms have moved 0.7 to 0.9 Å off their sites, and two Te have formed a bond of 2.78 Å.", "The defect's own relaxation in HSE06 gained 0.03 eV at +2, 0.00 eV at 0 and 0.02 eV at −2."], "on DD-RSH-CAM": ["Our DFT code then relaxed the perfect cell and three of the defect's structures in DD-RSH-CAM, on the same lattice but without dispersion forces. The perfect cell's atoms hardly moved. The valence-band top and the gap of 0.70 eV are DD-RSH-CAM's by our DFT code for the crystal's own cell, whose atoms were relaxed likewise, but on a k-mesh and with its symmetry kept. That hardly changed the gap. DD-RSH-CAM's share of exact exchange falls from 100% at short range to 4% at long range, which is the inverse of the crystal's electronic permittivity, and is half way between at 0.4 Å.", "At each structure's end our DFT code searched for a lower electronic state, with the net spin free. The atoms were held in that search, so it can miss a state that is lower only once they have moved. For the states that count it found none more than 0.03 eV lower.", "With r²SCAN+rVV10, VASP also relaxed the states that are stable or nearly so in a larger supercell, of 95 atoms whose images lie 15.2 Å apart, and corrected them likewise. That changed their energies by −0.01 eV at 0. In that cell they and the perfect crystal were last relaxed with four k-points in place of one, which by itself changed their energies by up to 0.01 eV. DD-RSH-CAM wasn't run in that cell, and its energies at those charges are given the same changes. Any other charge takes the change of the nearest one that was repeated.", "The defect is neutral at every Fermi level, with no level found in the gap. No positive state was found to be stable in the gap (though the crossing (+2/0) lies only 0.49 eV inside the valence band). No negative state was found to be stable in the gap (though the crossing (0/−2) lies only 0.49 eV inside the conduction band).", "Counting from the valence-band top, the study from r²SCAN+rVV10's energies, in HSE06's gap of 0.8 eV, has no level in the gap.", "At a charge of 0, it has 6 Te at 2.97 to 3.25 Å, where Bi had 6 Te at 3.06 to 3.26 Å.", "The defect's own relaxation in DD-RSH-CAM gained 0.01 eV at +2, 0.00 eV at 0 and 0.01 eV at −2."]}, "run_times": ["HSE06 single point, with a search for lower states, in our DFT code (50 atoms): 195 s on 8 vCPUs (AMD EPYC).", "HSE06 relaxation, with a search for lower states, in our DFT code (50 atoms): 16 s on one H200.", "HSE06 band edges of the host in our DFT code, 2 runs (5 atoms): 8 to 13 s each on 16 vCPUs (AMD EPYC, Intel Xeon).", "HSE06 relaxation of the host's own cell in our DFT code (5 atoms): 56 s on 8 vCPUs (Intel Xeon).", "HSE06 relaxation, with a search for lower states, in our DFT code, 3 runs (50 atoms): 232 to 895 s each on 8 vCPUs (Intel Xeon).", "DD-RSH-CAM single point, with a search for lower states, in our DFT code (50 atoms): 228 s on 8 vCPUs (AMD EPYC).", "DD-RSH-CAM relaxation, with a search for lower states, in our DFT code, 4 runs (50 atoms): 136 to 654 s each on 8 vCPUs (AMD EPYC, Intel Xeon).", "DD-RSH-CAM band edges of the host in our DFT code (5 atoms): 8 s on 16 vCPUs (AMD EPYC).", "DD-RSH-CAM relaxation of the host's own cell in our DFT code (5 atoms): 15 s on 8 vCPUs (AMD EPYC).", "HSE06 single point of a reference in our DFT code, 2 runs (2 atoms): 16 to 18 s each on 8 vCPUs (AMD EPYC).", "r²SCAN+rVV10 single point, with a search for lower states, in our DFT code, 2 runs (50 atoms): 40 to 87 s each on 8 vCPUs (AMD EPYC, Intel Xeon).", "r²SCAN+rVV10 single point of a reference in our DFT code, 2 runs (2 atoms): 6 s each on 8 vCPUs (Intel Xeon)."]}